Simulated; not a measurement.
{"formula": "CsUBr6", "space_group": "R-3m", "property": "magnetic ground state among collinear orders", "method": {"name": "r²SCAN+U (U = 1 eV on uranium)", "program": "dft", "known_error": "On oxides and halides of Ce and uranium we have tested it on only two measured magnets, which are too few to give its error."}, "notes": ["The moments are spins alone, and a site's is that within a sphere whose radius is about 0.4 of its atom's shortest bond.", "The values with spin–orbit coupling rest on a further run, with no atom moved and the spins started along c. All the others leave it out. A small change in an actinide's spin doesn't show that the coupling matters little.", "The moments on uranium are the spins alone, without the orbital moment, which opposes the spin and is usually as large or larger. The real moments on uranium, and their order, may be quite different, or they may vanish.", "In our tests on UO₂, CeO₂ and CeF₃, the gap in r²SCAN+U was about 1 to 3 eV too narrow (against the measured gaps in Chen and Kaltsoyannis, J. Phys. Chem. C 126, 11426, 2022; Lukens et al., Chemical Science, 2023; and Itoh et al., Journal of Luminescence, 2009).", "With spin–orbit coupling a gap in r²SCAN+U is usually too narrow, so it needn't be nearer the real one than the gap without."], "caution": "Some of these results are doubtful; see the notes after them.", "values": {"magnetic_order": "antiferromagnetic", "kind_of_order_is_decided_in_this_method": true, "net_moment_μB_per_formula_unit": 0.0, "site_moments_μB": {"U": [1.25, -1.25], "Br": [0.05, -0.05]}, "with_spin_orbit": {"sizes_of_spin_moments_μB": {"U": 1.13}}, "without_it_on_the_same_k_points": {"sizes_of_spin_moments_μB": {"U": 1.25}}, "list_of_orders": [{"order": "the ground state's order (spins opposed in 2/3 of the U–U pairs at 7.57 Å and 2/3 at 8.17 Å)", "energy_meV_per_magnetic_atom": -1.7}, {"order": "spins opposed in 2/3 of the U–U pairs at 7.57 Å and 1/3 at 8.17 Å", "energy_meV_per_magnetic_atom": -1.6}, {"order": "spins opposed in none of the U–U pairs at 7.57 Å and all at 8.17 Å", "energy_meV_per_magnetic_atom": -0.3}, {"order": "parallel spins", "energy_meV_per_magnetic_atom": 0}]}, "structure": {"cell": {"a": 7.567, "c": 20.707}, "sites": [["Cs", "3a", 0, 0, 0], ["U", "3b", 0, 0, 0.5], ["Br", "18h", 0.1671, 0.8329, 0.4245]], "relaxed_in": "r²SCAN+U (U = 1 eV on uranium)", "starting_structure": "a calculated one from the Open Quantum Materials Database"}, "ground_state": {"method": "r²SCAN+U", "program": "dft", "energy_above_hull_meV_per_atom": 25}, "notes_on_the_results": {"notes": ["By their coarse meshes of k-points, the list's energies can be several meV off.", "The crystal lies 25 meV per atom above another structure of this formula, one built by analogy with a form of CsUCl₆, in space group R-3m too but with its atoms arranged differently.", "Spins are opposed in 2/3 of the U–U pairs at 7.57 Å and in 2/3 at 8.17 Å. The spins form alternating (012) layers, 5.5 Å apart. With its spins parallel, the net moment is 1.00 μB per formula unit, which counts the spin outside the spheres too. The spins lie 7.6 Å or more apart and hardly couple, so they would be paramagnetic at all but the lowest temperatures.", "This is the lowest state found from five collinear starts. The list's distances and energies, per U, are from rougher runs with fewer k-points, on the structure relaxed from parallel spins. With the full k-points, and relaxed only where that promised a gain, this state lies 1.7 meV per U below parallel spins. Relaxing this order promised next to no gain, so its structure is the one to which the parallel start relaxed. The list leaves out the state without moments, which lies at +942.", "The electrons with a U may settle in several states, and this is the lowest that a search found in this cell."]}}